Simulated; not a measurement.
{"formula": "CdCl2", "space_group": "R-3m", "property": "the optical frequencies, with the atoms that move in each", "method": {"name": "lattice dynamics at Γ, starting from the crystal as relaxed in r²SCAN+D4", "program": "our DFT code", "run_in": "r²SCAN+D4", "as_run": ["Our DFT code calculated the vibrations at Γ from displacements in r²SCAN+D4, for the relaxed crystal."], "in_general": "The harmonic frequencies at the zone centre of the primitive cell are calculated in the ground state's own method and magnetic order, for a metal or an insulator. They leave out the longitudinal shift, anharmonicity and the rest of the zone, so they can't show that a crystal is stable. Against 15 or more crystals' measurements, r²SCAN's and HSE06's highest frequency was typically 2 or 3% off, more if soft. Our DFT code gives the force constants, or VASP the forces on displaced atoms, from which our own scripts take them. The scripts impose the crystal's symmetry and the acoustic sum rule, and find the modes."}, "notes": ["Our DFT code calculated the vibrations at Γ from displacements in r²SCAN+D4, for the relaxed crystal."], "values": {"lowest_optical_vibration_at_Γ_in_cm⁻¹": 133, "highest_vibration_at_Γ_without_the_longitudinal_shift_in_cm⁻¹": 230}, "structure": {"cell": {"a": 3.845, "c": 17.636}, "sites": [["Cd", "3a", 0, 0, 0], ["Cl", "6c", 0, 0, 0.2522]], "relaxed_in": "r²SCAN+D4", "starting_structure": "a measured one from the Crystallography Open Database"}, "notes_on_the_results": {"notes": ["Optical vibrations at Γ in cm⁻¹, each with the element that has the largest share of its kinetic energy: 133 (×2, 100% Cl), 156 (×2, 61% Cl), 207 (61% Cl), 230 (100% Cl). In a polar crystal these are the transverse frequencies.", "Each element's frequency in cm⁻¹, if one of its atoms moved in every primitive cell, all in step, with the other atoms held, as a root mean square over sites and directions: Cd 108 and Cl 155. That leaves out the forces between an atom and its own copies, the nearest 3.8 Å away, so an atom that moved alone could be far faster. The root mean square of all the frequencies at Γ, with the three acoustic ones as zero, is 141 cm⁻¹."]}, "run_times": {"this_calculation": ["Our DFT code, r²SCAN+D4 finite-difference Γ-point phonons with their ground state (3 atoms, 108 k-points): 21 s on 4 vCPUs (AMD EPYC)."]}}